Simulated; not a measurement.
{"formula": "TiFe2Pd8", "space_group": "C2/m", "property": "plasma frequency and Fermi velocity", "method": {"name": "r²SCAN", "program": "The DFT code and BoltzTraP2 26.3.1", "known_error": "In our tests on 28 metals, its plasma frequencies missed the measured ones by 13% in the median and were mostly too high, most of all in the magnets Fe and FeSn, at 1.7 and 2.6 times the measured."}, "notes": ["BoltzTraP2 interpolated the bands from 947 irreducible k-points. The sums over the Fermi surface are at 300 K, without spin–orbit coupling. The plasma frequency is Drude's, unscreened. All electrons are taken to have one mean free path λ, which isn't calculated. Correlations that make electrons heavier are left out.", "These are the figures of the magnetic order that is given, and can change much with that order.", "The remaining notes are on the crystal's structure and ground state.", "r²SCAN puts the magnetic metals Cr, Fe and Co too low in energy beside many of their compounds, so one that has been made can seem unstable, most of all where that element is among its competing phases.", "r²SCAN can give a metal moments that are too large, or that the real one lacks, and can choose the wrong order."], "structure": {"cell": {"a": 13.747, "b": 3.946, "c": 6.174, "beta": 107.3}, "sites": [["Ti", "2a", 0, 0, 0], ["Fe", "4i", 0.2779, 0, 0.3511], ["Pd", "4i", 0.1014, 0, 0.4562], ["Pd", "4i", 0.18, 0, 0.9191], ["Pd", "4i", 0.3572, 0, 0.8048], ["Pd", "4i", 0.4569, 0, 0.2683]], "relaxed_in": "r²SCAN", "starting_structure": "a calculated one from the Alexandria database"}, "values": {"plasma_frequency_eV": 3.03, "rms_fermi_velocity_1e5_m_per_s": 3.1, "resistivity_times_mean_free_path_1e-16_ohm_m2": 19.9, "lowest_plasma_frequency_eV": 2.8, "highest_plasma_frequency_eV": 3.37, "resistivity_times_mean_free_path_along_best_axis_1e-16_ohm_m2": 17.5, "resistivity_times_mean_free_path_along_worst_axis_1e-16_ohm_m2": 24.0, "spin_polarisation_of_current_percent": 26}, "ground_state": {"method": "r²SCAN", "program": "dft", "energy_above_hull_meV_per_atom": 36, "magnetic_order": "ferromagnetic"}, "notes_on_the_results": {"notes": ["The plasma frequency is 3.37 eV at 5° from the normal to the bc plane, 2.87 at 5° from c and 2.80 along b, with a root mean square of 3.03.", "The resistivity times λ is 17.5 × 10⁻¹⁶ Ω m² along a, 19.3 along b and 24.0 normal to the ab plane, with a harmonic mean of 19.9.", "The mean plasma frequency is 2.41 eV for the majority spin and 1.83 eV for the minority spin, which add in squares. In these sums the two spins have 0.21 and 0.32 states per eV and atom, with root-mean-square velocities of 3.88 and 2.43 × 10⁵ m/s. With one relaxation time, the current's spin polarisation is 26%, in favour of the majority spin."]}, "run_times": {"this_property": ["r²SCAN single point with band energies, 8 runs (11 atoms, 640 k-points, spin-polarised): from 35 s (bands at 315 k-points) to 61 s (bands at 320 k-points) on 16 vCPUs (AMD EPYC), summing to 6.2 min.", "BoltzTraP2, band interpolation and Boltzmann transport, 3 runs (11 atoms): from 7 s (12 bands, 128 irreducible k-points) to 10 s (14 bands, 947 irreducible k-points) on 4 vCPUs (Intel Xeon), summing to 24 s.", "Together these used 1.7 vCPU-hours."]}}